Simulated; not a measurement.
{"formula": "Ba3PaZr2O9", "space_group": "P-3m1", "property": "magnetic ground state among collinear orders", "method": {"name": "r²SCAN", "program": "dft", "known_error": "On compounds of Ce, Yb and the actinides in our tests, it told rightly whether a magnet has a net moment or is an antiferromagnet in 29 of 41, and gave moments to 30 of 43 that have no magnetic order. Its competing phases and elements may have used any of our builds. Put on one zero, their energies agreed within 0.13 meV per atom in nine of ten, but about one magnetic run in fifty ended in another state."}, "notes": ["The moments are spins alone, and a site's is that within a sphere whose radius is about 0.4 of its atom's shortest bond.", "The values with spin–orbit coupling rest on a further run, with no atom moved and the spins started along c. All the others leave it out.", "The polarisation is averaged over about 0.1 eV.", "Few compounds of Pa have been made, so a missing competing phase is likelier than usual.", "A partly filled 5f shell has several states in r²SCAN, and a calculation can end in one that is up to 0.1 eV per atom above the lowest, with another gap and another ranking of the magnetic orders.", "The moments on protactinium are the spins alone, without the orbital moment, which opposes the spin and is usually as large or larger. The real moments on protactinium, and their order, may be quite different, or they may vanish.", "r²SCAN can give a metal moments that are too large, or that the real one lacks, and can choose the wrong order."], "caution": "Some of these results are doubtful; see the notes after them.", "structure": {"cell": {"a": 6.068, "c": 7.464}, "sites": [["Ba", "1a", 0, 0, 0], ["Ba", "2d", "1/3", "2/3", 0.326], ["Pa", "1b", 0, 0, 0.5], ["Zr", "2d", "1/3", "2/3", 0.8408], ["O", "3e", 0.5, 0, 0], ["O", "6i", 0.1721, 0.8279, 0.6765]], "relaxed_in": "r²SCAN", "starting_structure": "a calculated one from the Alexandria database"}, "values": {"magnetic_order": "ferromagnetic", "kind_of_order_is_decided_in_this_method": false, "net_moment_μB_per_formula_unit": 0.99, "magnetisation_T": 0.048, "site_moments_μB": {"Pa": 0.69}, "with_spin_orbit": {"sizes_of_spin_moments_μB": {"Pa": 0.62}, "net_spin_moment_μB_per_formula_unit": 0.9}, "without_it_on_the_same_k_points": {"sizes_of_spin_moments_μB": {"Pa": 0.69}, "net_spin_moment_μB_per_formula_unit": 0.98}, "list_of_orders": [{"order": "parallel spins", "energy_meV_per_magnetic_atom": 0}, {"order": "spins opposed in 2/3 of the Pa–Pa pairs at 6.07 Å and none at 7.46 Å", "energy_meV_per_magnetic_atom": 1.5}, {"order": "spins opposed in none of the Pa–Pa pairs at 6.07 Å and all at 7.46 Å", "energy_meV_per_magnetic_atom": 1.7}, {"order": "spins opposed in 2/3 of the Pa–Pa pairs at 6.07 Å and all at 7.46 Å", "energy_meV_per_magnetic_atom": 2.5}]}, "ground_state": {"method": "r²SCAN", "program": "dft", "energy_above_hull_meV_per_atom": 23}, "notes_on_the_results": {"notes": ["By their coarse meshes of k-points, the list's energies can be several meV off.", "The magnetic order is undecided, since the lowest states are too close to rank with confidence. One of them has opposed spins and no net moment, and the values are for another.", "This is the lowest state found from 14 collinear starts. The list's distances and energies, per Pa, are from rougher runs with fewer k-points, on the structure relaxed from parallel spins. With the full k-points, and relaxed only where that promised a gain, the best other state lies 1.7 meV per Pa higher. The list leaves out the state without moments, which lies at +333.", "The ground state's Fermi level lies about 0.1 eV above a gap of about 4.0 eV, with 1 electron between them for every 15 atoms. The minority spin has a gap of 4.11 eV, with the Fermi level within 0.05 eV of its upper edge. r²SCAN puts the filled 5f levels of protactinium too high and the empty ones too low, which can close a gap, and then makes its magnetic order and spin polarisation unreliable. Such salts are usually insulators, so the real crystal may well have a gap."]}}